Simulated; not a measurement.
{"material": "A free film of monoclinic (P2₁/c) ZrO2 with (-111) faces, 5 layers of cations thick, at its crystal's own lattice, with 1 × (HCl taken up) on each face of the cell", "series": ["A free film of monoclinic (P2₁/c) ZrO2 with (-111) faces, 5 layers of cations thick, at its crystal's own lattice, with both faces ended alike. What changes is the ending.", "A free film of a compound in the phase monoclinic (P2₁/c) with (-111) faces, 5 layers of cations thick, at its crystal's own lattice, with 1 × (HCl taken up) on each face of the cell. What changes is the compound.", "A free film of monoclinic (P2₁/c) ZrO2 with (-111) faces, 5 layers of cations thick, at its crystal's own lattice, with n × (HCl taken up) on each face of the cell. What changes is the number n.", "A free film of ZrO2 with faces that come from the fluorite cube's {111}, 5 layers of cations thick, at its crystal's own lattice, with 1 × (HCl taken up) on each face of the cell. What changes is the phase and its face."], "method": "Plane-wave PAW DFT in VASP 6.6.1, with static nuclei and a 600 eV cutoff, on a neutral periodic film of Zr20O40Cl2H2 with 14 Å of vacuum and a dipole correction. It was cut from the crystal's r²SCAN+rVV10 structure (indexed on a cell of 5.130, 5.234 and 5.291 Å at 90.0°, 99.1° and 90.0°), with a face of 6.760 × 7.328 Å at 63.6°. Energies are on a 1×2 k-mesh that is shifted off Γ. Levels are on a 2×2 one with Γ, which can miss a band's edge, and so are HSE06's energies, as differences from r²SCAN+rVV10's. One-shot HSE06 is HSE06's energy and levels on r²SCAN+rVV10's orbitals, without self-consistency. There is no vibrational energy, substrate or electrode. The learned potential PET-MAD, with an electrostatic term of ours, relaxed 423 arrangements of a face on 1 cut of the crystal, with the inside held, and then 44 whole films. With its steps, r²SCAN+rVV10 relaxed 3 structures, and this is the lowest that keeps the phase. The others ended +0.27 and +0.29 eV from it. No larger cell was searched, and no other phase unless the film fell into it. Every atom was free, with no symmetry. The other functionals' values are single points on that structure and on its crystal's. By our own marks, a film keeps its phase if at most a twentieth of its middle layers' bonds break, as few are new, and as vectors they lie within 0.42 Å of the crystal's on average. A bond that moves by over 1.2 Å counts as broken.", "known_errors": ["We have no measured energy for this sort of ending.", "The crystals' ionisation energies in HSE06, one-shot or self-consistent, against 9 from photoemission on oxides and GaN: 7% off on average (our mark is 10%), and 3 are too large in size; the changes between them are 71% off (mark 50%), and 24 of 27 go the right way. This missed our marks.", "A search with twice the effort, from another seed, found a lower form, by over 0.02 J/m², in 3 of 34 films with an ending or moved ions that keep their phase. The largest gain was 0.09 J/m², or 8% of their mean surface energy.", "The records give the forms so found, but a film with no such start may have missed as much.", "With hydrogen on the faces, the levels depend on which of several nearly tied arrangements is lowest. In 33 of our first 94 watered films with several forms, those within 0.1 eV of each other differed by over 0.5 eV in the vacuum's step, and by up to 1.9 eV, or 30% of an ionisation energy.", "In PBEsol, Quantum ESPRESSO's energies for each area differ from VASP's by 1.1% on average, in 82 of our bare films.", "On average over the 319 of our bare ZrO2 films that had both, one-shot HSE06 differs from self-consistent HSE06 by 0.2% in the energy for each area, +0.05 eV (+0.6%) in the ionisation energy and +0.12 eV (+2.4%) in the gap."], "thickness_at_the_crystal's_density_nm": 1.58, "r²SCAN+rVV10_phase": "Of the 50 bonds that its middle has as cut, it has broken 0, and it has made 0 new. As vectors they lie 0.02 Å from the crystal's. The coordination there is 6.7. So it keeps its phase.", "energies": {"about": "The film's energy over that of its crystal and the gases, for the area of its two faces, so it's their mean. The cell takes up 2 HCl, as free molecules at 0 K.", "surface_energy_J_per_m2": {"r²SCAN+rVV10": 0.584, "r²SCAN": 0.442, "PBEsol": 0.423, "LDA": 0.499, "one-shot HSE06": 0.407, "spread_as_percent_of_the_main_value": 30}, "the_compound's_usual_phase": "monoclinic (P2₁/c)", "the_film's_energy_over_that_phase's_crystal_and_the_gases_meV_per_cation": {"r²SCAN+rVV10": 161.8, "r²SCAN": 122.5, "PBEsol": 117.1, "LDA": 138.1, "one-shot HSE06": 112.8}, "coverage": "2.25 × (HCl taken up) per nm²", "energy_of_the_change_from_the_bare_film_eV": {"for": "each (HCl taken up)", "r²SCAN+rVV10": -2.156, "r²SCAN": -1.933, "PBEsol": -1.826, "LDA": -2.202, "one-shot HSE06": -1.763, "methods_agree_on_the_sign": "yes"}}, "r²SCAN+rVV10_stress": {"about": "The film's stress beyond its crystal's, as the mean of its two faces. It's positive where a face would shrink, and x is along the cell's first axis.", "surface_stress_N_per_m": {"xx": 2.55, "yy": 2.15, "xy": -0.49}}, "levels_eV": {"the_top's_vacuum_over_the_bottom's": {"r²SCAN+rVV10": 0.0, "r²SCAN": 0.0, "PBEsol": 0.0, "LDA": 0.0}, "about_the_edges": "Against the vacuum beside each face. The film's own edges are its last filled and first empty levels, wherever in the film they lie. The crystal's edges are those of the bulk, placed by the mean potential at the middle layers' cations, so they leave out surface states and confinement.", "the_film's_own_edges": {"r²SCAN+rVV10": {"top": {"ionisation_energy": 7.23, "electron_affinity": 3.14}, "bottom": {"ionisation_energy": 7.23, "electron_affinity": 3.14}, "gap": 4.09}, "one-shot HSE06": {"top": {"ionisation_energy": 7.93, "electron_affinity": 2.7}, "bottom": {"ionisation_energy": 7.93, "electron_affinity": 2.7}, "gap": 5.23}}, "the_crystal's_edges": {"r²SCAN+rVV10": {"top": {"ionisation_energy": 7.35, "electron_affinity": 3.21}, "bottom": {"ionisation_energy": 7.35, "electron_affinity": 3.2}, "gap": 4.15}, "one-shot HSE06": {"top": {"ionisation_energy": 8.08, "electron_affinity": 2.77}, "bottom": {"ionisation_energy": 8.08, "electron_affinity": 2.77}, "gap": 5.31}}, "change_in_the_crystal's_ionisation_energy_from_the_bare_film_as_the_faces'_mean": {"r²SCAN+rVV10": 0.19, "one-shot HSE06": 0.19, "methods_agree_on_the_sign": "yes"}}, "r²SCAN+rVV10_structure": {"about": "Coordinations are Hoppe's effective ones, with their weighted bond lengths. An anion's charge is Bader's, with its hydrogens'. A face's anions are those down to 1.2 Å under its outer layer of cations.", "space_group_within_0.05_A": "P-1", "its_cut_leaves_two_like_faces": true, "the_crystal": {"coordination": 6.7, "bond_A": 2.143, "bader_charge_e": 2.68, "anions": ["4 O on 3 cations at 2.10 Å, -1.31 e", "4 O on 4 cations at 2.21 Å, -1.36 e"]}, "layers_of_cations_from_the_top": {"coordination": [6.3, 6.8, 6.7, 6.8, 6.3], "bond_A": [2.157, 2.144, 2.143, 2.144, 2.157], "bader_charge_e": [2.66, 2.68, 2.67, 2.68, 2.66]}, "spacings_between_them_A": [3.142, 3.162, 3.162, 3.142], "their_changes_from_the_crystal's_percent": [-0.6, 0.0, 0.1, -0.6], "each_face's_anions_and_any_foreign_ones_inside": {"top": ["1 Cl on 1 cation at 2.61 Å, -0.73 e", "5 O on 3 cations at 2.13 Å, -1.31 e", "2 O on 4 cations at 2.19 Å, -1.35 e", "1 OH on 2 cations at 2.17 Å, -0.69 e"], "bottom": ["1 Cl on 1 cation at 2.61 Å, -0.73 e", "5 O on 3 cations at 2.13 Å, -1.31 e", "2 O on 4 cations at 2.19 Å, -1.35 e", "1 OH on 2 cations at 2.17 Å, -0.69 e"]}, "cell_A": [[6.76, 0.0, 0.0], [3.255, 6.566, 0.0], [0.0, 0.0, 30.9]], "fractional_positions": {"Cl": "0.3249 0.9696 0.7737; 0.3923 0.9247 0.2263", "H": "0.8685 0.1454 0.7721; 0.8491 0.7477 0.2278", "O": "0.7855 0.2263 0.7480; 0.1517 0.3701 0.7270; 0.7130 0.8824 0.7211; 0.3915 0.5439 0.7176; 0.1116 0.9061 0.6934; 0.7917 0.5474 0.6821; 0.3537 0.0781 0.6748; 0.6906 0.2186 0.6654; 0.0954 0.5971 0.6417; 0.4507 0.7242 0.6307; 0.0061 0.2466 0.6245; 0.6926 0.8955 0.6105; 0.4134 0.2693 0.5937; 0.0969 0.9173 0.5810; 0.6563 0.4404 0.5743; 0.0112 0.5674 0.5618; 0.4019 0.9590 0.5404; 0.7555 0.0884 0.5283; 0.3147 0.6123 0.5212; 0.9980 0.2602 0.5080; 0.7197 0.6332 0.4921; 0.4030 0.2811 0.4788; 0.9621 0.8051 0.4717; 0.3157 0.9343 0.4596; 0.7064 0.3261 0.4382; 0.0613 0.4532 0.4258; 0.6206 0.9762 0.4191; 0.3041 0.6242 0.4063; 0.0249 0.9981 0.3896; 0.7114 0.6469 0.3756; 0.2668 0.1694 0.3694; 0.6222 0.2966 0.3584; 0.0268 0.6753 0.3347; 0.3639 0.8157 0.3253; 0.9259 0.3462 0.3180; 0.6060 0.9876 0.3066; 0.3261 0.3500 0.2825; 0.0045 0.0113 0.2789; 0.5658 0.5238 0.2731; 0.9322 0.6671 0.2521", "Zr": "0.5048 0.2147 0.7156; 0.0314 0.6685 0.7041; 0.4733 0.7705 0.7015; 0.9998 0.2168 0.6948; 0.8085 0.5828 0.6132; 0.3334 0.0327 0.6050; 0.7687 0.1326 0.6007; 0.2972 0.5809 0.5906; 0.1154 0.9493 0.5110; 0.6421 0.3950 0.5026; 0.0757 0.4984 0.4974; 0.6019 0.9442 0.4890; 0.4205 0.3127 0.4095; 0.9486 0.7610 0.3994; 0.3841 0.8609 0.3950; 0.9092 0.3108 0.3869; 0.7178 0.6769 0.3052; 0.2444 0.1234 0.2985; 0.6862 0.2254 0.2959; 0.2125 0.6795 0.2844"}}, "run_times": ["a crystal's r²SCAN+rVV10 relaxation in VASP, with steps from PET-MAD (12 atoms): 274 s on 16 vCPUs (AMD EPYC).", "a search of the faces with the learned potential PET-MAD, 5 runs (60 to 64 atoms): 151 to 247 s each on 16 vCPUs (AMD EPYC, Intel Xeon).", "a film's r²SCAN+rVV10 relaxation in VASP, with steps from PET-MAD, 4 runs (60 to 64 atoms): 602 to 663 s each on 16 vCPUs (AMD EPYC).", "relaxations with the learned potential PET-MAD, 2 runs (60 to 64 atoms): 52 to 57 s each on 8 vCPUs (AMD EPYC).", "a film's single points in VASP, in r²SCAN+rVV10, r²SCAN, PBEsol and the LDA, with Bader's charges by critic2, 2 runs (60 to 64 atoms): 1,135 to 1,419 s each on 16 vCPUs (AMD EPYC).", "a film's one-shot HSE06 single point in VASP, after one in r²SCAN+rVV10, 2 runs (60 to 64 atoms): 1,290 to 1,586 s each on 16 vCPUs (AMD EPYC, Intel Xeon).", "a crystal's single points in VASP, in r²SCAN+rVV10, r²SCAN, PBEsol and the LDA, with Bader's charges by critic2 (12 atoms): 253 s on 8 vCPUs (AMD EPYC).", "a crystal's one-shot HSE06 single point in VASP, after one in r²SCAN+rVV10, 2 runs (12 atoms): 197 to 276 s each on 8 vCPUs (AMD EPYC).", "a crystal's single points in VASP, in r²SCAN+rVV10, r²SCAN, PBEsol and the LDA, with Bader's charges by critic2 (12 atoms): 179 s on 16 vCPUs (AMD EPYC).", "a molecule's r²SCAN+rVV10 relaxation in VASP, and its single points in the other functionals (2 atoms): 239 s on 16 vCPUs (AMD EPYC)."]}